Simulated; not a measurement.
{"formula": "La3CoInS7", "space_group": "P6_3", "property": "surface energy and band edges", "of": {"face": "(0 0 0 1)", "terminations": ["half a plane of S, with CoS at 0.30 Å beneath it as cut", "half a plane of S, with 3 S at 1.16 Å and 3 La at 1.67 Å beneath it as cut"]}, "method": {"name": "r²SCAN on a slab", "program": "dft"}, "notes": ["Those differ slightly, which adds to the error of any difference between the runs, and can by itself fail a check.", "The cut leaves half of one plane on each side, and a face that ends in a whole plane can have very different values.", "The slab's two sides differ, so its energy and stress are their means, and any pair of numbers is in the order of the terminations.", "The slab is bare and stoichiometric. A learned potential (PET-OMat) chose its cut and starting positions, from which r²SCAN relaxed it, with its middle held.", "The remaining notes are on the crystal's structure and ground state.", "r²SCAN can choose the wrong magnetic order, or give one to a crystal that really has none."], "caution": "Some of these results are doubtful; see the notes after them.", "structure": {"cell": {"a": 10.155, "c": 6.353}, "sites": [["La", "6c", 0.1515, 0.3736, 0], ["Co", "2a", 0, 0, 0.1869], ["In", "2b", "1/3", "2/3", 0.5713], ["S", "2b", "1/3", "2/3", 0.193], ["S", "6c", 0.0822, 0.5669, 0.7372], ["S", "6c", 0.0942, 0.2243, 0.4191]], "relaxed_in": "r²SCAN", "starting_structure": "a measured one from the Crystallography Open Database", "slab": {"atoms": 96, "thickness_A": 12.7, "surface_cell": {"a": 10.17, "b": 17.57, "gamma": 89.9}}}, "values": {"mean_surface_energy_J_per_m2": null, "ionisation_energy_eV": null, "electron_affinity_eV": null}, "ground_state": {"method": "r²SCAN", "program": "dft", "energy_above_hull_meV_per_atom": 29, "magnetic_order": "antiferromagnetic"}, "notes_on_the_results": {"notes": ["The slab, or the cell that it's set against, may not have kept the crystal's state of spins and orbitals. So its figures are unreliable, and none is given as a value.", "The cut breaks 8.4 La–S (2.92 to 3.13 Å), 3.4 Co–S (2.46 to 2.49 Å) and 2.8 In–S (2.40 to 2.46 Å) bonds per nm², for the two new faces together.", "The remaining notes are on the crystal's structure and ground state.", "In its magnetic order, a distortion shifts atoms by up to 0.02 Å, which is averaged out in the structure that is given.", "Without a U, the gap in r²SCAN of a compound with moments on an open d shell can be several times too narrow."], "on_the_method": {"known_error": "None applies, since it gives no value."}}, "run_times": {"this_property": ["The learned potential PET-OMat, first guess at the structure, which DFT may not use (48 atoms): 14 s on 4 vCPUs (AMD EPYC).", "The learned potential PET-OMat, screening and relaxations of candidate slabs, 6 runs: from 11 s (at most 96 atoms) to 8.2 min (at most 200 atoms, 5 faces) on 16 vCPUs, summing to 23 min.", "r²SCAN relaxation in a fixed cell, 3 runs (12 k-points, spin-polarised, cell with vacuum): from 3.6 min (48 atoms, 6 steps) to 14 min (96 atoms, 5 steps) on 16 vCPUs (AMD EPYC), summing to 22 min.", "r²SCAN relaxation in a fixed cell (96 atoms, 6 k-points, spin-polarised, cell with vacuum, 11 steps): 12 min on 32 vCPUs (AMD EPYC).", "r²SCAN single point, 8 runs (spin-polarised): from 77 s (48 atoms, 30 k-points) to 12 min (96 atoms, 15 k-points, cell with vacuum) on 16 vCPUs (AMD EPYC), summing to 35 min.", "r²SCAN single point, 9 runs (spin-polarised): from 6.3 min (48 atoms, 264 k-points) to 67 min (144 atoms, 24 k-points, cell with vacuum) on 32 vCPUs, summing to 3.1 h.", "r²SCAN relaxation in a fixed cell, with its SCF unconverged (96 atoms, 12 k-points, spin-polarised, cell with vacuum): 3.9 h on 16 vCPUs (AMD EPYC).", "r²SCAN relaxation in a fixed cell (96 atoms, 12 k-points, spin-polarised, cell with vacuum, 5 steps): 2.7 h on 32 vCPUs (AMD EPYC).", "r²SCAN single point (96 atoms, 15 k-points, spin-polarised, cell with vacuum): 4.5 h on 16 vCPUs (AMD EPYC).", "r²SCAN single point with band energies (96 atoms, 15 k-points, bands at 17 k-points, spin-polarised, cell with vacuum): 18 min on 16 vCPUs (AMD EPYC).", "HSE06 single point with band energies (48 atoms, 4 k-points, bands at 2 k-points, spin-polarised): 2.0 min on 32 vCPUs (AMD EPYC).", "r²SCAN single point with band energies, 3 runs (spin-polarised): from 39 s (48 atoms, 6 k-points, bands at 1 k-point) to 19 min (96 atoms, 15 k-points, bands at 14 k-points, cell with vacuum) on 16 vCPUs (AMD EPYC), summing to 21 min.", "r²SCAN single point, 2 runs (48 atoms, spin-polarised): 1.7 min (6 k-points, cell with vacuum) and 2.1 min (36 k-points) on 16 vCPUs (AMD EPYC).", "r²SCAN single point, 2 runs (240 atoms, 4 k-points, spin-polarised, cell with vacuum): 8.9 to 48 min each on 32 vCPUs.", "HSE06 single point (48 atoms, 6 k-points, spin-polarised, cell with vacuum): 10 min on 16 vCPUs (AMD EPYC).", "HSE06 single point, with its SCF unconverged (48 atoms, 6 k-points, spin-polarised, cell with vacuum): 16 min on 16 vCPUs (AMD EPYC).", "HSE06 single point, unfinished (48 atoms, 6 k-points, spin-polarised, cell with vacuum): 20 h on 16 vCPUs (AMD EPYC).", "r²SCAN single point, out of memory (240 atoms, 16 k-points, spin-polarised, cell with vacuum): 20 s on 16 vCPUs (AMD EPYC).", "Together these used 719 vCPU-hours.", "These runs were for 8 cuts of its faces together."]}}